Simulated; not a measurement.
{"fragment": "Ni(cyclo[CCHCHCHCH])", "formula": "NiC5H4", "covered_by": "Ni(Cp)*, 3 in the cell, or 1.8 a nm²", "abbreviations": {"Cp": "cyclopentadienyl, C5H5"}, "face": "NiAl(110)", "about": "Part of a network of reactions for the thermal atomic layer deposition of NiAl on itself. The slab was cut from the crystal at rev-vdW-DF2's lattice (a = 2.881 Å), and is 6.2 Å thick, with its lowest 50% of atoms held and Al and Ni outermost. In rev-vdW-DF2 it had the lowest surface energy of 8 endings of 5 low-index faces that aren't polar, each in its smallest cell, at chemical potentials midway between those of the film's equilibria with its two neighbouring solids. In rev-vdW-DF2's tests of this slab with Cl, CO and an adatom, a finer k-mesh than the energies' moved an energy of adsorption by up to 0.02 eV (1.2%), a wider cell (where the site was the same) by 0.01 eV (1.1%), and more held layers by 0.04 eV (2.9%), where the percentages are of those energies' mean size.", "method": "Plane-wave PAW DFT in our DFT code. rev-vdW-DF2 made the structures and vibrations, from starts that learned potentials proposed, and r²SCAN+rVV10, optB88-vdW and RPBE are single points on those structures. optB88-vdW is close kin to rev-vdW-DF2, so their agreement shows little. RPBE has no dispersion, so it binds large fragments too weakly, to the slab and to each other. A star marks what is adsorbed. Energies are electronic, with no zero-point energy unless they say so. PET-MAD ran with D3 dispersion. The slab is Al56Ni56, with its lowest 56 atoms held, in a cell of 1.64 nm² by 25 Å, with a dipole correction. Its k-mesh is 2×2 shifted for structures and 3×3 for energies, which are extrapolated from a Gaussian smearing of 0.2 eV. Each energy had a search for lower electronic states. rev-vdW-DF2's also tested for a magnet, and the other methods have spin only where it found one. In a bond or a structure the slab's atoms are marked (s) and the layer's (l), and z is from the slab's highest atom under the layer alone. Atoms count as bonded within 1.22 times the sum of their covalent radii plus 0.1 Å, and hollows of different stacking aren't told apart. Wavenumbers are with the slab held still, so by the reduced mass the stretch of a bond to one of its atoms is too low, by up to about half where that atom is much the lighter. The layer is held still too, so the stretch of a heavy atom's bond to one of its light atoms can be several times too low. The layer's copies are spectators, and whatever the equation names is added to them. Every structure has that same count, which stay whole on the slab but are arranged anew, and its energy is taken against the layer alone, as its own search arranged it, which needn't be the lowest way. What is added can squeeze the spectators into the rest of a small cell, which can cost more than on a wide face at this coverage. Only a metal atom that is added, bare or in a complex, may bond to spectators, and not if one of its ligands is their like. Any other bond to one counts as another species, and so as another step. Whether such a layer would form, or last at a process's temperature, isn't tested here.", "the_layer_alone_in_rev-vdW-DF2": {"copies_by_their_bonds": {"Ni to 2 Al and 2 Ni": 3}}, "known_errors": ["Against 9 binding energies of H, O and small molecules on Ru, Rh and Ir, derived from measurements, the mean absolute error was 0.33 eV (29% of the mean size) in rev-vdW-DF2, 0.49 (43%) in r²SCAN+rVV10, 0.33 (29%) in optB88-vdW and 0.29 (25%) in RPBE. In rev-vdW-DF2, all of them were too strong. RPBE's error is mostly that of NH₃ and two alkanes, which it binds too weakly or not at all. In rev-vdW-DF2, 7 differences between them of over 0.2 eV (0.61 on average) were 25% off, and 100% had the right sign. So rev-vdW-DF2 missed our pass mark (0.2 eV and 25%, with differences under 50% off and 85% right in sign). Trends between faces are barely tested. No measured case had a halogen, a precursor or a large ligand, or was on Mo or a compound.", "In all 26 whole reactions that were checked against tabulated enthalpies (of metal halides, carbonyls and RuO₄), all four methods put the way from the gaseous precursor to the film too far uphill, by a mean 1.6 to 1.9 eV a molecule (47% to 57% of the mean size). Their spread doesn't show this error, and how it's shared among the steps is unknown.", "That check is of clean faces. Among spectators only two values were checked, water's binding among O on Ru and CO's barrier to burning among O on Rh (with 0.44 of a layer, against the measured 0.5), and the mean absolute error was 0.18 eV (20% of the mean size) in rev-vdW-DF2, 0.33 (37%) in r²SCAN+rVV10, 0.18 (21%) in optB88-vdW and 0.27 (30%) in RPBE. These are too few for a pass.", "A lower arrangement may exist. A fragment that is no step's reactant has seldom had such a start.", "Of 161 random states and tops on covered faces, a search twice as long from another seed found one lower by over 0.1 eV for 29 (18%), by 1.12 eV at most, and only a higher one for 25. It found one for 1 of the 2 that had none.", "In 14 random cases with no spin in the narrower cells, VASP's r²SCAN+rVV10 gave the saddles' heights over their two ends within 0.008 eV of this program's on average (1.0% of their mean size), and 0.04 eV at worst."], "search": "The learned potential PET-MAD relaxed 56 starts, and then 32 changes to the lowest. Some were set aside, as it bonded to a spectator (2 starts). Another learned potential relaxed the lowest again. DFT relaxed 4 of the proposed structures.", "reaction": "Ni(solid) + 5 CH4(g) → Ni(cyclo[CCHCHCHCH])* + 8 H2(g)", "its_energy_eV": {"covered": {"rev-vdW-DF2": 6.3, "r²SCAN+rVV10": 7.02, "optB88-vdW": 6.25, "RPBE": 7.89, "range": "1.64 eV, 24% of their mean size (0.77 eV without RPBE)", "signs": "agree"}, "clean": {"rev-vdW-DF2": 6.31, "r²SCAN+rVV10": 7.14, "optB88-vdW": 6.27, "RPBE": 7.61}}, "rise_from_the_clean_face_eV": {"rev-vdW-DF2": -0.01, "r²SCAN+rVV10": -0.12, "optB88-vdW": -0.02, "RPBE": 0.28, "range": "0.40 eV, 372% of their mean size (0.11 eV without RPBE)", "signs": "differ, but only by RPBE's"}, "in_rev-vdW-DF2": {"bonded": "Ni to 2 Al and 2 Ni; C to 1 Al and 1 Ni; Ni to a spectator's Ni", "bonded_on_the_clean_face": "Ni to 2 Al and 2 Ni; C to 1 Al", "bonds_to_the_slab_Å": {"Ni1–Ni(s)": [2.41, 2.49], "Ni1–Al(s)": [2.56, 2.6], "C2–Al(s)": [2.05], "C2–Ni(s)": [2.25]}, "own_bonds_Å": {"Ni1–C2": 2.17, "Ni1–C3": 2.23, "C2–C3": 1.45, "Ni1–C5": 2.22, "C3–C5": 1.42, "Ni1–C7": 2.17, "C5–C7": 1.42, "Ni1–C9": 2.1, "C2–C9": 1.48, "C7–C9": 1.42}, "bader_charge_e": -1.13, "bader_charges_e": {"Ni1": -0.09, "C2": -0.69, "C3": -0.09, "C5": -0.09, "C7": -0.1, "C9": -0.23}, "work_function_eV": {"the_layer_alone": 4.3, "with_it": 4.13}, "wavenumbers_cm-1": "90 121 129 156 179 190 237 261 326 542 555 773 784 798 813 841 872 980 1021 1043 1083 1138 1248 1303 1379 1386 3048 3103 3126 3140", "to_the_nearest_spectators_Å": ["Ni1–Ni(l) 2.49", "H10–H(l) 2.26", "H4–H(l) 2.90"], "structure_Å": "Ni1 0.00 0.00 1.59; C2 -2.15 -0.26 1.58; C3 -1.61 -1.31 2.40; H4 -1.77 -2.38 2.24; C5 -0.88 -0.76 3.48; H6 -0.37 -1.33 4.26; C7 -0.97 0.66 3.41; H8 -0.58 1.37 4.14; C9 -1.73 0.98 2.26; H10 -2.11 1.98 2.02; Al(s) -0.92 1.65 -0.14; Al(s) 1.31 -1.64 0.04; Ni(s) -1.14 -0.95 -0.31; Ni(s) 1.48 0.95 -0.18; Al(s) -3.44 -0.04 -0.01; Ni(l) 2.46 -0.38 1.75; H(l) -1.58 3.74 3.33; H(l) -0.65 -4.88 3.17"}, "notes": ["Some of the clean face's values are from a cell of another width."], "run_times": ["a search for a fragment's layers with the learned potential PET-MAD (200 atoms): 2,827 s on 16 vCPUs (AMD EPYC).", "anneals by molecular dynamics, and relaxations with a learned potential, and not DFT (145 atoms): 122 s on one shared H100.", "relaxations with a learned potential, and not DFT, 2 runs (145 to 155 atoms): 2 s each on one shared H100.", "rev-vdW-DF2 relaxation of a slab in our DFT code, 8 runs (145 to 155 atoms): 337 to 742 s each on 16 vCPUs (AMD EPYC, Intel Xeon).", "rev-vdW-DF2 single point on a slab in our DFT code, with a search for lower electronic states, 3 runs (145 to 155 atoms): 49 to 490 s each on 16 vCPUs (AMD EPYC).", "a search for a fragment's poses with the learned potential PET-MAD (122 atoms): 1,036 s on 16 vCPUs (Intel Xeon).", "a search for a fragment's poses among spectators with the learned potential PET-MAD (155 atoms): 641 s on 16 vCPUs (Intel Xeon).", "r²SCAN+rVV10 single point on a slab in our DFT code, with a search for lower electronic states, 2 runs (145 to 155 atoms): 215 to 255 s each on 16 vCPUs (AMD EPYC).", "optB88-vdW single point on a slab in our DFT code, with a search for lower electronic states, 2 runs (145 to 155 atoms): 79 to 110 s each on 16 vCPUs (AMD EPYC).", "RPBE single point on a slab in our DFT code, with a search for lower electronic states, 2 runs (145 to 155 atoms): 79 to 97 s each on 16 vCPUs (AMD EPYC).", "rev-vdW-DF2 force constants of an adsorbate by finite differences in our DFT code, 2 runs (155 atoms): 1,208 to 1,571 s each on 16 vCPUs (AMD EPYC, Intel Xeon)."]}